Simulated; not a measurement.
{"formula": "BiScTe3", "space_group": "R3m", "property": "spontaneous polarisation and its reversal", "method": {"name": "r²SCAN+rVV10, with a search for a non-polar structure from which the Berry phase could be followed, at 0 K", "program": "The DFT code, with our own scripts for that search", "known_error": "The error of these figures isn't known, since our tests against measurement counted no such run."}, "notes": ["References were sought only in the crystal's primitive cell. An antipolar order that needs a larger cell wasn't tried, and could lie far lower, even below the crystal.", "The search can miss a real ferroelectric, as in our tests it did NaNO₂, which reverses by turning its groups.", "The values leave out spin–orbit coupling.", "The remaining notes are on the crystal's structure and ground state.", "Without spin–orbit coupling, the gap in r²SCAN+rVV10 of a compound of Pb, Bi or Po can be far wider than the real one, as it is in PbTe and Bi₂Te₃.", "With spin–orbit coupling a gap in r²SCAN+rVV10 is usually too narrow, so it needn't be nearer the real one than the gap without."], "caution": "Some of these results are doubtful; see the notes after them.", "structure": {"cell": {"a": 4.248, "c": 30.965}, "sites": [["Bi", "3a", 0, 0, 0], ["Sc", "3a", 0, 0, 0.2038], ["Te", "3a", 0, 0, 0.3895], ["Te", "3a", 0, 0, 0.5946], ["Te", "3a", 0, 0, 0.8221]], "relaxed_in": "r²SCAN+rVV10", "starting_structure": "a calculated one, made by putting other elements into a structure from the Materials Project or the Crystallography Open Database and relaxing it with the learned potential PET-OMat"}, "values": {"spontaneous_polarisation_μC_per_cm2": null, "switching_barrier_upper_bound_meV_per_atom": null, "polar_well_depth_upper_bound_meV_per_atom": null, "ideal_switching_field_upper_bound_MV_per_cm": null}, "ground_state": {"method": "r²SCAN+rVV10", "program": "dft", "energy_above_hull_meV_per_atom": 23, "magnetic_order": "none"}, "notes_on_the_results": {"notes": ["This run failed a check, so its figures are only in these notes, as calculated, and aren't given as values. The non-polar structure that was found is so distant that, without a firm path to it, it says little of the polar well.", "No polarisation or barrier is given. The reference is a non-polar structure halfway to the reversed crystal, but it has no gap, or one under 0.15 eV, in r²SCAN+rVV10 (whose gaps are usually too narrow). Each atom is taken straight to a nearby place of its kind in the reversed copy, so routes on which a group turns far, and most on which layers slide, aren't tried.", "Relaxed with its symmetry held, the reference has space group C2/m, and came out 180 meV per atom above the crystal.", "With its own axes and origin, it has a = 6.214 Å, b = 5.502 Å, c = 9.317 Å and beta = 99.3°, with Bi at 2a (0, 0, 0), Sc at 2d (0, 0.5, 0.5), Te at 2c (0, 0, 0.5) and Te at 4i (0.4591, 0, 0.1847).", "The search found only far references, which take a large shear, or a shift of over 1.2 Å for some atom or 0.56 Å as a root mean square. A real crystal may well not switch by so long a route."]}, "run_times": {"this_property": ["The learned potential PET-OMat, screening of polarisation-switching paths (5 atoms, 2 paths): 14 s on 4 vCPUs (AMD EPYC).", "r²SCAN+rVV10 relaxation, 4 runs (5 atoms): from 18 s (256 k-points, 6 steps) to 43 s (270 k-points, 10 steps) on 16 vCPUs (Intel Xeon), summing to 1.8 min.", "r²SCAN+rVV10 single point, 2 runs (5 atoms, 576 k-points): 12 to 18 s each on 16 vCPUs (Intel Xeon).", "Together these used 37 vCPU-minutes."]}}